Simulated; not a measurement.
{"formula": "BaUZrS6", "space_group": "P-31c", "property": "relaxed structure and formation energy", "method": {"name": "r²SCAN+rVV10", "program": "dft", "known_error": "On compounds of Pa to Cm in our tests, with or without rVV10, it missed over 50 measured formation enthalpies by 0.07 to 0.08 eV per atom and 147 volumes by 2.2% on average. Its competing phases and elements may have used any of our builds. Put on one zero, their energies agreed within 0.13 meV per atom in nine of ten, but about one magnetic run in fifty ended in another state."}, "notes": ["A learned potential took the relaxation's first steps, and DFT finished it. No distortion of lower symmetry was looked for, except any that an order of spins or orbitals brings, so the crystal may be unstable against one.", "The values with spin–orbit coupling rest on a further run, with no atom moved. All the others leave it out. With Pa to Cm we haven't tested the coupling's effect on the formation energy against measurement, and it can differ much between functionals and between programs.", "The hull is built from a list of measured and predicted phases of these elements, in the same method. Most of those were relaxed by a learned potential and then loosely by DFT, which in a few left the potential's cell as it was.", "In our tests the cohesive energies of 22 transition metals missed by 0.4 eV per atom on average, and a compound carries its elements' errors in proportion.", "In our tests the cohesive energies of Th to Cm missed by up to 1 eV per atom.", "The formation energy is relative to bcc Ba, α-U, ω-Zr (lower in r²SCAN+rVV10 than its usual form) and orthorhombic S₈.", "Our list of phases has no other structure of this formula, so none was compared.", "Uranium has no stable isotope, so this crystal is radioactive.", "The gap in r²SCAN+rVV10 is typically 20 to 30% too narrow, by our tests.", "With spin–orbit coupling a gap in r²SCAN+rVV10 is usually too narrow, so it needn't be nearer the real one than the gap without."], "structure": {"cell": {"a": 6.672, "c": 13.101}, "sites": [["Ba", "2b", 0, 0, 0], ["U", "2c", "1/3", "2/3", 0.25], ["Zr", "2d", "2/3", "1/3", 0.25], ["S", "12i", 0.0009, 0.3883, 0.1361]], "relaxed_in": "r²SCAN+rVV10", "before_relaxation": {"source": "a calculated one from the Alexandria database", "space_group": "P-31c", "cell": {"a": 6.702, "c": 13.598}, "sites": [["Ba", "2b", 0, 0, 0], ["U", "2c", "1/3", "2/3", 0.25], ["Zr", "2d", "2/3", "1/3", 0.25], ["S", "12i", 0.0016, 0.3846, 0.1404]]}}, "values": {"formation_energy_eV_per_atom": -1.727, "energy_above_hull_meV_per_atom": 104, "cohesive_energy_eV_per_atom": 5.36, "band_gap_eV": 1.26, "gap_is_direct": true, "least_direct_gap_eV": 1.26, "density_g_per_cm3": 4.33, "volume_Å3_per_atom": 28.06, "magnetic_order": "none", "formation_energy_with_spin_orbit_eV_per_atom": -1.747, "band_gap_with_spin_orbit_eV": 1.05, "least_direct_gap_with_spin_orbit_eV": 1.05, "dimensions_of_bonding": 3, "is_polar": false, "nearest_neighbours_Å": {"U–S": 2.54, "Zr–S": 2.55, "Ba–S": 3.14}, "neighbours": {"Ba": "6 S at 3.14 Å [BaS₆ octahedron]", "U": "6 S at 2.54 Å [US₆ octahedron, angles 82 to 102°]", "Zr": "6 S at 2.55 Å [ZrS₆ octahedron, angles 82 to 102°]", "S": "1 U at 2.54 Å, 1 Zr at 2.55 Å and 1 Ba at 3.14 Å"}, "shortest_distances_of_other_pairs_Å": {"U–Zr": 3.85}, "lowest_mixture_of_other_formulas": [{"formula": "BaU2S5", "space_group": "P2_1/c", "share_of_atoms": 0.381, "formation_energy_eV_per_atom": -2.038, "structure_is_from": "the Materials Project"}, {"formula": "ZrS3", "space_group": "P2_1/m", "share_of_atoms": 0.318, "formation_energy_eV_per_atom": -1.439, "structure_is_from": "the Materials Project"}, {"formula": "BaZrS3", "space_group": "Pnma", "share_of_atoms": 0.159, "formation_energy_eV_per_atom": -2.162, "structure_is_from": "the Materials Project"}, {"formula": "Ba2US6", "space_group": "P4_2/nmc", "share_of_atoms": 0.143, "formation_energy_eV_per_atom": -1.781, "structure_is_from": "the Materials Project"}], "energy_above_that_mixture_meV_per_atom": 104}, "notes_on_the_results": {"notes": ["Through its 6 S, Ba shares corners with 6 U and 6 Zr. Through its 6 S, U shares edges with 3 Zr, and corners with 6 Ba. Through its 6 S, Zr shares edges with 3 U, and corners with 6 Ba.", "No moments survive from a start with parallel spins.", "The band gap is direct, at Γ."]}, "run_times": {"relaxation_and_ground_state": ["The learned potential PET-OMat, first guess at the structure, which DFT may not use (18 atoms): 9 s on 4 vCPUs (AMD EPYC).", "r²SCAN+rVV10 single point, 2 runs (18 atoms): 18 s (18 k-points) and 55 s (32 k-points, spin-polarised) on 4 vCPUs (Intel Xeon).", "r²SCAN+rVV10 single point (18 atoms, 108 k-points): 9 s on 16 vCPUs (Intel Xeon).", "r²SCAN+rVV10 relaxation (18 atoms, 32 k-points, 6 steps): 60 s on 16 vCPUs (Intel Xeon).", "r²SCAN+rVV10 single point with band energies (18 atoms, 32 k-points, bands at 24 k-points): 18 s on 16 vCPUs (Intel Xeon).", "r²SCAN+rVV10 single point with band energies (18 atoms, 32 k-points, bands at 3 k-points): 22 s on 4 vCPUs (Intel Xeon).", "r²SCAN+rVV10+SOC single point with band energies, 2 runs (18 atoms, 18 k-points): 22 s (with a search for the band edges over many further k-points) and 24 s (bands at 8 k-points) on 16 vCPUs (Intel Xeon).", "Together these used 42 vCPU-minutes."]}}